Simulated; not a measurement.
{"material": "amorphous Sb₃₄Se₆₆", "nominal_atomic_percent": {"Sb": 34.0, "Se": 66.0}, "how_its_cells_were_made": "A learned potential (a NEP) cooled 6 melts of about 100 atoms (starting temperature 1200 K) at 0.7 to 2.1 K/ps, under 0.3 GPa, and another, PET-MAD, annealed them. VASP, in r²SCAN+rVV10 without spin, then relaxed each glass's atoms and volume at 0 K. The melts were cooled under a load, which was chosen to bring six trial glasses near their measured densities. So fast a quench leaves more disorder than a real glass has, and the composition may really crystallise or unmix.", "cell": "Number 6 of 6. One cell's values scatter about the glass's.", "atoms_in_the_cell": {"Sb": 34, "Se": 66}, "structure": {"method": "A learned potential's quench, last relaxed in r²SCAN+rVV10 by our DFT code.", "cubic_cell_side_angstrom": 14.45, "positions_angstrom": {"Sb": [[14.31, 4.35, 8.81], [6.09, 4.19, 2.53], [9.32, 13.13, 8.9], [12.57, 12.74, 2.32], [6.09, 11.54, 1.08], [10.33, 5.73, 2.98], [13.73, 12.06, 10.7], [2.46, 8.95, 13.59], [8.74, 0.31, 0.16], [6.87, 9.05, 9.19], [5.21, 6.06, 6.78], [3.88, 3.29, 10.87], [4.98, 13.21, 5.15], [10.29, 8.61, 6.17], [11.48, 3.13, 0.49], [4.42, 9.5, 5.53], [1.59, 9.6, 2.84], [2.96, 2.1, 4.23], [5.96, 2.34, 8.03], [4.62, 0.06, 12.8], [3.08, 7.39, 9.9], [1.15, 0.65, 8.79], [2.56, 5.97, 3.38], [12.46, 6.99, 13.15], [2.2, 12.65, 1.03], [10.62, 9.02, 10.67], [11.64, 1.58, 8.09], [0.68, 1.17, 13.75], [7.81, 11.84, 12.08], [8.25, 5.05, 9.26], [1.67, 5.19, 13.66], [8.66, 12.5, 4.73], [12.55, 1.42, 4.46], [0.81, 11.14, 7.39]], "Se": [[7.3, 0.41, 12.5], [1.75, 11.97, 9.62], [6.95, 12.42, 9.64], [3.68, 6.74, 12.69], [6.86, 3.09, 10.43], [2.84, 4.22, 1.53], [12.48, 3.96, 2.75], [12.24, 9.52, 12.77], [4.22, 0.81, 10.16], [10.72, 5.7, 5.7], [10.74, 10.78, 2.54], [9.29, 7.66, 8.36], [4.32, 9.57, 10.13], [13.38, 0.13, 10.09], [3.38, 0.65, 6.39], [9.67, 11.12, 6.8], [3.79, 9.16, 1.44], [7.22, 14.08, 6.25], [9.32, 1.29, 9.34], [2.22, 11.92, 3.73], [6.7, 11.02, 4.01], [5.19, 14.09, 1.37], [7.06, 0.95, 2.03], [12.18, 12.85, 14.17], [0.73, 7.35, 0.34], [7.61, 4.24, 6.89], [5.47, 2.62, 4.52], [0.76, 8.47, 10.68], [12.96, 6.19, 6.01], [8.23, 4.26, 14.18], [1.54, 13.39, 12.8], [14.42, 6.35, 11.35], [8.47, 7.69, 3.23], [8.07, 8.47, 1.07], [10.15, 5.6, 0.24], [0.78, 0.22, 1.78], [5.38, 11.24, 12.97], [5.18, 6.37, 3.81], [3.83, 3.81, 8.08], [10.62, 12.25, 10.92], [4.03, 2.46, 13.53], [11.86, 3.78, 9.48], [12.23, 9.33, 3.71], [12.51, 0.63, 13.57], [0.39, 10.74, 0.78], [12.52, 13.57, 6.04], [1.1, 2.87, 10.67], [12.75, 8.33, 7.24], [10.71, 6.47, 11.3], [0.42, 13.62, 6.34], [8.61, 12.22, 0.74], [6.21, 7.28, 0.21], [8.19, 9.14, 11.75], [6.06, 6.53, 9.6], [10.93, 0.27, 2.76], [10.57, 2.34, 5.81], [7.07, 5.84, 12.96], [13.29, 3.84, 13.33], [8.57, 3.75, 3.4], [6.6, 8.42, 6.38], [12.43, 7.44, 2.4], [12.85, 11.06, 8.39], [2.95, 7.69, 6.92], [14.43, 2.36, 7.1], [4.29, 11.57, 7.09], [1.92, 4.3, 5.22]]}}, "density": {"method": "The volume that VASP's r²SCAN+rVV10 gave after the learned potential's quench.", "known_error": "It was about 4% under the measured density in 32 chalcogenide glasses and films.", "g_per_cm3": 5.15}, "thermal_conductivity": {"method": "Calculated by the harmonic theory of Allen and Feldman, in r²SCAN+rVV10 without spin, by our plane-wave PAW DFT code. That relaxed the cell's atoms again at its volume, to 0.003 eV/Å, and found its force constants by perturbation theory, at 300 eV and Γ. They were interpolated to 4×4×4 wavevectors. The long-ranged forces of the Born charges are left out in this cell, where the filled and empty levels at that k-point, which may be a defect's, lie within 0.5 eV, and the levels there are smeared by 0.05 eV. A mode's diffusivity sums its couplings to the others by the heat flux, and we gave that sum's delta function a Gaussian's standard deviation of 0.34 meV, which is four spacings of the lower half of the modes. The modes have Bose–Einstein statistics, and the structure is frozen at every temperature. Anharmonicity, the long free paths of sound waves, any electrons' heat and a film's interfaces are left out.", "known_error": "It usually reads low, and it failed its check on changes. For about 35 chalcogenide glasses and films at room temperature, it gave a median of about 0.75 of the measured value, and 0.6 to 1.15 for eight in ten. Most bulk selenides read about 0.7, as did Ge₂Sb₂Te₅, the best-measured film, while one laboratory's films and two Te-rich glasses mostly read high. It followed the changes among bulk Ge–Ga–Se glasses, but among like tellurides it did worse than assuming none. Other temperatures are unchecked, and many such glasses soften or crystallise below 600 K.", "at_300_k_w_per_m_k": 0.166, "along_x_y_and_z_at_300_k_w_per_m_k": [0.172, 0.177, 0.151], "by_temperature_w_per_m_k": {"100 K": 0.151, "150 K": 0.16, "200 K": 0.164, "250 K": 0.165, "300 K": 0.166, "400 K": 0.168, "500 K": 0.168, "600 K": 0.168}}, "notes_on_the_results": {"remarks": ["2 of the 6 melts showed Bragg peaks at first, and ended amorphous only when cooled again, faster."]}, "run_times": ["r²SCAN+rVV10 relaxation, perturbation theory and Allen–Feldman sums in our DFT code (100 atoms): 993 s on 16 vCPUs (AMD EPYC)."]}